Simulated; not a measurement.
{"formula": "MnSbSe2", "space_group": "P2_1/m", "property": "band gap", "method": {"name": "HSE06, without phonons or spin–orbit coupling", "program": "dft", "known_error": "In our tests HSE06 left no gap in two magnets that are measured to have one of about 1 eV or more."}, "notes": ["The calculation keeps the crystal's symmetry, so it could miss a gap that needs orbitals or charges to order, or atoms to pair.", "The remaining notes are on the crystal's structure and ground state.", "Without a U, r²SCAN+rVV10 can turn an insulating sulfide or selenide with moments into a metal, as r²SCAN did GaV₄S₈ in our tests, though most such metals had no gap in HSE06 either.", "r²SCAN+rVV10 can give a metal moments that are too large, or that the real one lacks, and can choose the wrong order."], "caution": "The crystal's structure or ground state is in some doubt; see the notes after the results.", "structure": {"cell": {"a": 6.181, "b": 3.885, "c": 8.464, "beta": 102.28}, "sites": [["Mn", "2e", 0.2146, 0.25, 0.4925], ["Sb", "2e", 0.3461, 0.25, 0.0359], ["Se", "2e", 0.5404, 0.25, 0.3466], ["Se", "2e", 0.9648, 0.25, 0.6849]], "relaxed_in": "r²SCAN+rVV10", "starting_structure": "a calculated one from the Alexandria database"}, "values": {"band_gap_eV": 0.0}, "ground_state": {"method": "r²SCAN+rVV10", "program": "dft", "energy_above_hull_meV_per_atom": 87, "band_gap_eV": 0.0, "band_gap_with_spin_orbit_eV": 0.0, "magnetic_order": "antiferromagnetic"}, "notes_on_the_results": {"notes": ["The remaining notes are on the crystal's structure and ground state.", "Against the structure on which the magnetic orders were first compared, the lowest one's relaxation strains the crystal by up to 1.4% and shifts atoms by up to 0.07 Å."]}, "run_times": {"this_property": ["HSE06 single point with band energies, 2 runs (16 atoms, 48 k-points, bands at 11 k-points, spin-polarised): 48 to 90 s each on 32 vCPUs (AMD EPYC).", "PBEsol+U single point, 2 runs (16 atoms, 8 k-points, spin-polarised): 9 to 10 s each on 4 vCPUs (AMD EPYC).", "PBEsol+U search for the lowest filling of the orbitals (16 atoms, 8 k-points, spin-polarised, light settings): 25 s on 4 vCPUs (AMD EPYC).", "Together these used 77 vCPU-minutes."]}}